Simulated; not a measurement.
{"formula": "MnSn2SbS5", "space_group": "Cmc2_1", "property": "electric field gradients and quadrupole couplings", "method": {"name": "r²SCAN+rVV10", "program": "dft", "known_error": "In our tests on 74 crystals, none a known magnet or with a U, 83 quadrupole couplings lay typically 10% from the measured ones, but small ones can be far off, and in four salts with nearly degenerate d orbitals Fe's Mössbauer splittings were mostly 1.6 to 3 times too large."}, "notes": ["The gradients are for atoms at rest. Vzz is the tensor's principal value of largest size. A coupling is the size of eQVzz/h, for the isotope's tabulated quadrupole moment Q (Stone, IAEA, INDC(NDS)-0833, 2021). A site's number counts its element's sites in the structure's order.", "Spin–orbit coupling is left out, which can move the gradients at and beside Sn and Sb. In our tests it moved some heavy elements' by next to nothing, and Bi's in Bi₂Se₃ by over half.", "The gradients are those of the magnetic state, whose order, uneven filling of the orbitals or slight distortion can give a site a gradient or an asymmetry that the structure's symmetry forbids. Where it makes a site's atoms differ, the largest is given. An NQR line leaves out the hyperfine field of that order, which would split it.", "The remaining notes are on the crystal's structure and ground state.", "A non-collinear magnetic order, of which none was calculated, may be lower.", "r²SCAN+rVV10 can give a metal moments that are too large, or that the real one lacks, and can choose the wrong order."], "caution": "Some of these results are doubtful; see the notes after them.", "structure": {"cell": {"a": 3.874, "b": 17.596, "c": 12.485}, "sites": [["Mn", "4a", 0, 0.0628, 0], ["Sn", "4a", 0, 0.3592, 0.3138], ["Sn", "4a", 0, 0.3979, 0.9707], ["Sb", "4a", 0, 0.3045, 0.6802], ["S", "4a", 0, 0.0284, 0.3694], ["S", "4a", 0, 0.1598, 0.6686], ["S", "4a", 0, 0.192, 0.0289], ["S", "4a", 0, 0.2167, 0.3307], ["S", "4a", 0, 0.4761, 0.5902]], "relaxed_in": "r²SCAN+rVV10", "starting_structure": "a calculated one from the Alexandria database"}, "values": {"sites": {"Mn": {"Vzz_1e21_V_per_m2": 2.62, "asymmetry": 0.97, "isotope": "55Mn", "quadrupole_coupling_size_MHz": 20.9, "highest_NQR_line_MHz": 5.55}, "Sn1": {"Vzz_1e21_V_per_m2": -19.3, "asymmetry": 0.04}, "Sn2": {"Vzz_1e21_V_per_m2": -9.7, "asymmetry": 0.56}, "Sb": {"Vzz_1e21_V_per_m2": -4.49, "asymmetry": 0.43, "Vzz_axis": "towards a neighbouring S", "isotope": "121Sb", "quadrupole_coupling_size_MHz": 59.0, "highest_NQR_line_MHz": 17.1}, "S1": {"Vzz_1e21_V_per_m2": -0.89, "asymmetry": 0.84, "isotope": "33S", "quadrupole_coupling_size_MHz": 1.49, "highest_NQR_line_MHz": 0.829}, "S2": {"Vzz_1e21_V_per_m2": 5.47, "asymmetry": 0.3, "isotope": "33S", "quadrupole_coupling_size_MHz": 9.19, "highest_NQR_line_MHz": 4.66}, "S3": {"Vzz_1e21_V_per_m2": -3.11, "asymmetry": 0.56, "isotope": "33S", "quadrupole_coupling_size_MHz": 5.21, "highest_NQR_line_MHz": 2.74}, "S4": {"Vzz_1e21_V_per_m2": 2.68, "asymmetry": 0.73, "isotope": "33S", "quadrupole_coupling_size_MHz": 4.49, "highest_NQR_line_MHz": 2.44}, "S5": {"Vzz_1e21_V_per_m2": 1.81, "asymmetry": 0.79, "isotope": "33S", "quadrupole_coupling_size_MHz": 3.03, "highest_NQR_line_MHz": 1.67}}}, "ground_state": {"method": "r²SCAN+rVV10", "program": "dft", "energy_above_hull_meV_per_atom": 118, "magnetic_order": "antiferromagnetic"}, "notes_on_the_results": {"notes": ["By Löwdin's projections, Sb's p orbital along the axis of Vzz holds 0.79 electrons, and the two across it 0.77 each on average. These counts move charge from anions to cations, so they compare only between sites with like neighbours, and to about 0.03 electron. In our tests an imbalance of under 0.2 electron followed the gradient poorly.", "At Mn, Sn1, Sn2, S1, S2, S3, S4 and S5, a coarser mesh of k-points may change the gradient by up to a quarter, or by 0.04 × 10²¹ V/m² where it is small.", "Where the asymmetry is near 1, Vzz's sign and axis say little.", "The remaining notes are on the crystal's structure and ground state.", "Against the structure on which the magnetic orders were first compared, the lowest one's relaxation strains the crystal by up to 1.2% and shifts atoms by up to 0.09 Å.", "The ground state's bands, in r²SCAN+rVV10, touch or overlap only slightly, and that functional can close a real gap."]}, "run_times": {"this_property": ["r²SCAN+rVV10 single point with electric field gradients, 2 runs (36 atoms, spin-polarised): 2.1 min (60 k-points) and 3.4 min (120 k-points) on 16 vCPUs (AMD EPYC).", "r²SCAN+rVV10 single point (36 atoms, 160 k-points, spin-polarised): 9.2 min on 16 vCPUs (AMD EPYC).", "Together these used 3.9 vCPU-hours."]}}